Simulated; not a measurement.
{"formula": "ZrCr2", "space_group": "Fd-3m", "property": "relaxed structure and ground state", "method": {"name": "PBEsol", "program": "dft", "in_general": "The crystal is relaxed with density functional theory in a plane-wave PAW code, using PBEsol, a GGA functional, with spin. DFT starts from a learned potential's guess (PET-MAD or PET-OMat) where that lies near the starting structure, and from the starting structure too where the guess goes far. A few collinear magnetic orders are tried wherever a moment survives, and the relaxation keeps the starting symmetry unless such an order lowers it. All this is at 0 K, for perfectly ordered crystals, without zero-point energy, spin–orbit coupling, a Hubbard U or long-range dispersion forces."}, "structure": {"origin_choice": 2, "cell": {"a": 7.051}, "sites": [["Zr", "8a", 0.125, 0.125, 0.125], ["Cr", "16d", 0.5, 0.5, 0.5]], "relaxed_in": "PBEsol", "starting_structure": "a measured one from the Crystallography Open Database", "before_relaxation": {"space_group": "Fd-3m", "origin_choice": 2, "cell": {"a": 7.215}, "sites": [["Zr", "8a", 0.125, 0.125, 0.125], ["Cr", "16d", 0.5, 0.5, 0.5]]}}, "values": {"volume_Å3_per_atom": 14.6, "density_g_per_cm3": 7.4, "formation_energy_eV_per_atom": -0.037, "band_gap_eV": 0.0, "magnetic_order": "none"}, "measured": ["Measured at an unlisted temperature: a = 7.215 Å (Doklady Akademii Nauk SSSR 161, 1378, 1965; COD 1524738). The relaxed volume is 6.7% smaller."], "notes_on_the_results": {"notes": ["Relaxed ZrCr₂: space group Fd-3m, 6 atoms in the primitive cell, 14.60 Å³ per atom, 7.40 g/cm³", "Neighbours: Zr has 12 Cr at 2.92 Å and 4 Zr at 3.05 Å. Cr has 6 Cr at 2.49 Å and 6 Zr at 2.92 Å [icosahedron].", "Formation energy: −0.037 eV per atom, from hcp Zr (space group P6_3/mmc) and bcc Cr (space group Im-3m).", "Magnetism: no moments. No lower state came from starting with parallel or opposed spins.", "Band gap (PBEsol): none, so it is a metal. The density of states at the Fermi level, averaged over about 0.1 eV, is 0.60 per eV per atom."]}, "run_times": {"this_calculation": ["PBEsol single point, 18 runs: from 4 s (6 atoms, 7×7×7 k-mesh, light settings) to 62 s (12 atoms, 256 k-points, spin-polarised, light settings) on 4 vCPUs (Intel Xeon), summing to 5.3 min.", "PBEsol relaxation (6 atoms, 432 k-points, 5 steps): 6 s on 4 vCPUs (Intel Xeon).", "PBEsol single point with band energies (6 atoms, 8×8×8 k-mesh, bands at 96 k-points): 6 s on 4 vCPUs (Intel Xeon).", "Together these used 22 vCPU-minutes."]}}